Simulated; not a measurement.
{"material": "amorphous Al₅₂Zr₂₀Si₁₉Mg₉ oxide", "nominal_atomic_percent": {"Al": 19.62, "Mg": 3.4, "O": 62.26, "Si": 7.17, "Zr": 7.55}, "how_its_cells_were_made": "The learned potential PET-MAD-S 1.6 cooled 6 melts of about 102 atoms (starting temperature 3000 to 3500 K) at 66 to 77 K/ps, with its pressure corrected to DFT's, to 45% of their starting temperature, and then to 300 K in a few ps. VASP, in r²SCAN+rVV10 without spin, then relaxed each glass's atoms and volume at 0 K. Springs kept the hot anions from pairing. So fast a quench leaves more disorder than a real glass has, and the composition may really crystallise or unmix.", "cells": 6, "density": {"method": "The volume that VASP's r²SCAN+rVV10 gave after the learned potential's quench.", "known_error": "It was 4% from the measured density (root mean square) in 45 oxide glasses and dense films.", "g_per_cm3": 3.52}, "thermal_conductivity": {"method": "Calculated by the harmonic theory of Allen and Feldman, in r²SCAN+rVV10 without spin, by our plane-wave PAW DFT code. That relaxed each cell's atoms again at its volume, to 0.003 eV/Å, and found its force constants by perturbation theory, at 500 eV and Γ. They were interpolated to 4×4×4 wavevectors, with the long-ranged forces of the Born charges. A mode's diffusivity sums its couplings to the others by the heat flux, and we gave that sum's delta function a Gaussian's standard deviation of 1.4 meV, which is four spacings of the lower half of the modes. The modes have Bose–Einstein statistics, and the structure is frozen at every temperature. Anharmonicity, the long free paths of sound waves, any electrons' heat and a film's interfaces are left out.", "known_error": "It usually reads low, and it failed its check on films. For about 55 bulk oxide glasses at room temperature, it gave a median 0.8 of the measured value, and 0.65 to 1.1 for eight in ten. About a quarter of those were measured as diffusivities, which we multiplied by our own heat capacities. For 19 oxide and nitride films the median was 0.8 too, but that range was 0.5 to 1.6, and it predicted the changes between one laboratory's films no better than assuming none. In–Zn and In–Ga–Zn oxides read 0.45 to 0.75, and no oxide of Hf or Zr could be checked. Other temperatures are nearly unchecked, and the cold values can be much lower still, as Si₃N₄'s was at 100 K.", "numerical_tests": "In tests on three to fourteen oxide cells each, other k-points, a higher cutoff or HSE06 moved the value at 300 K by under 2%. Twice the atoms moved Al₂O₃'s by 2%, and SiO₂'s by −1 ± 8%. VASP's force constants, with our own sum, agreed within 3% in two cells.", "at_300_k_w_per_m_k": 1.09, "its_standard_error_over_the_cells": 0.01, "by_cell_at_300_k_w_per_m_k": {"1": 1.07, "2": 1.06, "3": 1.1, "4": 1.1, "5": 1.1, "6": 1.13}, "thermal_diffusivity_at_300_k_mm2_per_s": 0.47, "by_temperature_w_per_m_k": {"100 K": 0.463, "150 K": 0.697, "200 K": 0.872, "250 K": 1.0, "300 K": 1.09, "400 K": 1.21, "500 K": 1.28, "600 K": 1.33}}, "minimum_thermal_conductivity": {"method": "Cahill and Pohl's formula, for comparison, with the speeds of sound from Voigt's averages of VASP's r²SCAN+rVV10 elastic constants. For those a learned potential proposed how the ions follow a strain.", "known_error": "For about 75 oxides and nitrides, the value at 300 K was a median 1.0 times the measured one, and 0.7 to 1.6 for eight in ten. Such cells' Young's moduli average about a fifth under the measured ones, so the speeds are probably a tenth low.", "longitudinal_and_transverse_speeds_km_per_s": [6.7, 3.7], "at_300_k_w_per_m_k": 1.2, "at_high_temperature_w_per_m_k": 1.5}, "thermodynamics": {"method": "Our harmonic sums over the same r²SCAN+rVV10 modes of our DFT code, at constant volume.", "known_error": "They weren't checked against measurements. They leave out anharmonicity, expansion, the glass transition and the configurational entropy.", "heat_capacity_j_per_g_k": {"100 K": 0.215, "150 K": 0.36, "200 K": 0.483, "250 K": 0.583, "300 K": 0.661, "400 K": 0.77, "500 K": 0.837, "600 K": 0.879}, "vibrational_entropy_at_300_k_j_per_k_and_mole_of_atoms": 14.7, "zero_point_energy_mev_per_atom": 87.8}, "vibrations": {"method": "Our sums over the same harmonic r²SCAN+rVV10 modes and Allen–Feldman diffusivities of our DFT code, with the cells pooled. A participation ratio is 1 where all atoms share a mode's energy equally.", "known_error": "They weren't checked against measurements. In four cells of various glasses, VASP's wavenumbers agreed within about 5 cm⁻¹ (root mean square). So small a cell describes the lowest band poorly, and overstates a localised mode's participation ratio.", "columns": ["per cent of the modes", "their mean diffusivity in mm²/s", "per cent of the conductivity at 300 K", "their mean participation ratio at Γ", "per cent of the infrared intensity at Γ, by the Born charges of every cell"], "by_wavenumber_per_cm": {"0 to 100": [3.9, 0.953, 11.8, 0.27, 0.5], "100 to 200": [12.6, 0.603, 23.5, 0.39, 2.6], "200 to 300": [15.2, 0.517, 22.4, 0.46, 6.0], "300 to 400": [14.1, 0.454, 16.5, 0.46, 9.9], "400 to 500": [12.7, 0.391, 11.0, 0.44, 13.5], "500 to 600": [11.3, 0.332, 7.0, 0.39, 15.6], "600 to 700": [8.9, 0.288, 3.9, 0.31, 13.8], "700 to 800": [7.1, 0.235, 2.0, 0.22, 12.3], "800 to 900": [5.6, 0.183, 1.0, 0.14, 9.2], "900 to 1000": [5.1, 0.18, 0.7, 0.11, 9.5], "1000 to 1100": [2.7, 0.147, 0.2, 0.06, 5.1], "1100 to 1200": [0.8, 0.094, 0.0, 0.02, 2.0]}}, "dielectric_response": {"method": "Perturbation theory in r²SCAN+rVV10 by our DFT code, on a shifted 2×2×2 mesh, with the ions' part from the harmonic modes at Γ. One soft mode can dominate that part in a cell, so these are medians over every cell.", "known_error": "These weren't themselves checked against measurements. In 356 oxide cells both constants were a median 2% above those of a method in VASP, whose static constant erred by about 25% against measured oxides. That one was 1.6 to 1.8 times too high for five of nine films with much La or Zr, and only 0.4 to 0.6 of the four highest measured constants, those of Nb₂O₅, SrTa₂O₆, LaLuO₃ and a bismuth borate.", "electronic_dielectric_constant": 3.07, "static_dielectric_constant": 9.94, "mean_born_charges_e": {"Al": 2.85, "Mg": 2.08, "O": -1.95, "Si": 3.27, "Zr": 4.57}}, "run_times": ["r²SCAN+rVV10 relaxation, perturbation theory with a field and Allen–Feldman sums in our DFT code, 6 runs (100 to 104 atoms): 341 to 484 s each on 16 vCPUs (AMD EPYC)."]}